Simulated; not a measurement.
{"formula": "NaCuScCl6", "space_group": "C2", "property": "band gap", "method": {"name": "HSE06, without phonons or spin–orbit coupling", "program": "dft", "known_error": "In our tests on 44 magnetic insulators of 3d metals, HSE06 missed the measured gap, mostly an edge of absorption, by 0.7 eV on average, and was usually too wide."}, "notes": ["Whether the gap is direct is judged in the zone of the magnetic cell, which is twice as large as the crystal's primitive cell and folds its bands.", "Excitations within a partly filled d shell can absorb light far below this gap.", "The remaining notes are on the crystal's structure and ground state.", "r²SCAN can choose the wrong magnetic order, or give one to a crystal that really has none."], "caution": "The crystal's structure or ground state is in some doubt; see the notes after the results.", "values": {"band_gap_eV": 2.96, "gap_type": "indirect, but nearly direct", "least_direct_gap_eV": 2.97, "sizes_of_the_largest_moments_within_atomic_spheres_μB": {"Cu": 0.68}}, "structure": {"cell": {"a": 6.591, "b": 10.597, "c": 6.195, "beta": 93.69}, "sites": [["Na", "2a", 0, 0, 0], ["Cu", "2b", 0, 0.3272, 0.5], ["Sc", "2b", 0, 0.6706, 0.5], ["Cl", "4c", 0.1307, 0.4851, 0.7274], ["Cl", "4c", 0.1698, 0.8146, 0.7519], ["Cl", "4c", 0.1767, 0.1742, 0.7041]], "relaxed_in": "r²SCAN", "starting_structure": "a calculated one from the Alexandria database"}, "ground_state": {"method": "r²SCAN", "program": "dft", "energy_above_hull_meV_per_atom": 25, "band_gap_eV": 1.02, "magnetic_order": "antiferromagnetic", "kind_of_order_is_decided_in_this_method": false}, "notes_on_the_results": {"notes": ["The remaining notes are on the crystal's structure and ground state.", "The crystal's relaxation began in space group P312 with 9 atoms in the primitive cell, and didn't keep that symmetry.", "The magnetic order is undecided, since the lowest states are too close to rank with confidence.", "The gap depends on the order: in r²SCAN and on the same k-points, another state, with a net moment of 1.0 μB per formula unit, has a gap that is 0.07 eV narrower."]}, "run_times": {"this_property": ["HSE06 single point with band energies, 2 runs (18 atoms, 18 k-points, spin-polarised): 44 s (bands at 10 k-points) and 61 s (bands at 1 k-point) on 16 vCPUs (Intel Xeon)."]}}